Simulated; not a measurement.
{"formula": "KTlTcF6", "space_group": "P-31c", "property": "magnetic ground state among collinear orders", "method": {"name": "r²SCAN", "program": "dft", "known_error": "On insulators without a U in our tests, it told rightly whether a magnet has a net moment or is an antiferromagnet in 124 of 135, missed measured ordered moments by 0.4 μB on average, and gave an order to 9 of 22 that really have none. Its competing phases and elements may have used any of our builds. Put on one zero, their energies agreed within 0.13 meV per atom in nine of ten, but about one magnetic run in fifty ended in another state."}, "notes": ["The moments are spins alone, and a site's is that within a sphere whose radius is about 0.4 of its atom's shortest bond. That holds only a third to three quarters of a 4d or 5d ion's spin.", "The values with spin–orbit coupling rest on a further run, with no atom moved and the spins started along c. All the others leave it out."], "caution": "Some of these results are doubtful; see the notes after them.", "values": {"magnetic_order": "antiferromagnetic", "kind_of_order_is_decided_in_this_method": false, "net_moment_μB_per_formula_unit": 0.0, "site_moments_μB": {"Tc": [1.73, -1.73], "F": [0.07, -0.07]}, "with_spin_orbit": {"sizes_of_spin_moments_μB": {"Tc": 1.73}}, "without_it_on_the_same_k_points": {"sizes_of_spin_moments_μB": {"Tc": 1.73}}, "list_of_orders": [{"order": "the ground state's order (spins opposed in all of the Tc–Tc pairs at 5.99 Å and none at 6.44 Å)", "energy_meV_per_magnetic_atom": -0.3}, {"order": "spins opposed in 1/3 of the Tc–Tc pairs at 5.99 Å and 2/3 at 6.44 Å", "energy_meV_per_magnetic_atom": -0.2}, {"order": "spins opposed in half of the Tc–Tc pairs at 5.99 Å and 2/3 at 6.44 Å", "energy_meV_per_magnetic_atom": -0.2}, {"order": "spins opposed in 2/3 of the Tc–Tc pairs at 5.99 Å and 2/3 at 6.44 Å", "energy_meV_per_magnetic_atom": -0.2}, {"order": "parallel spins", "energy_meV_per_magnetic_atom": 0}]}, "structure": {"cell": {"a": 6.438, "c": 9.394}, "sites": [["K", "2c", "1/3", "2/3", 0.25], ["Tl", "2b", 0, 0, 0], ["Tc", "2d", "2/3", "1/3", 0.25], ["F", "12i", 0.0814, 0.4166, 0.6347]], "relaxed_in": "r²SCAN", "starting_structure": "a calculated one from the Alexandria database"}, "ground_state": {"method": "r²SCAN", "program": "dft", "energy_above_hull_meV_per_atom": 38}, "notes_on_the_results": {"notes": ["By their coarse meshes of k-points, the list's energies can be several meV off.", "The lowest orders that were compared lie within 1 meV per magnetic atom of each other, so in this method the crystal would order only below about 10 K, if at all, unless other pairs of spins couple more strongly.", "The magnetic order is undecided, since the lowest states are too close to rank with confidence. One of them has a net moment of 3.0 μB per formula unit, and the values are for another. Spins are opposed in all of the Tc–Tc pairs at 5.99 Å and in none at 6.44 Å. The spins form alternating (001) layers, 4.7 Å apart.", "This is the lowest state found from seven collinear starts. The list's distances and energies, per Tc, are from rougher runs with fewer k-points, on the structure relaxed from parallel spins. With the full k-points, and relaxed only where that promised a gain, this state lies 0.3 meV per Tc below parallel spins. Relaxing this order promised next to no gain, so its structure is the one to which the parallel start relaxed. The gap depends on the order: in r²SCAN and on the same k-points, another state, with a net moment of 3.0 μB per formula unit, has a gap that is 0.20 eV narrower. The list leaves out further states, from −0.1 up.", "Without a U, the gap in r²SCAN of a compound with moments on an open d shell can be several times too narrow."]}}